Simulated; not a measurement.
{"capacitor": "A film of polar (Pca2₁) ZrO₂ (001), 8 cation planes thick, at the polar bulk's lattice, between Ag(111) electrodes", "model": "It's a periodic stack at 0 K, which starts as one domain with abrupt, coherent interfaces, though the search may move their outermost anions. One slab of the electrode joins the film's top to the next image's bottom, which shorts the capacitor. The cell's area is 80.0 Å², each plane has 6 of the film's cations, and the electrodes are strained onto it. Unless a change is named, the film starts stoichiometric, with each face ending in half of a plane of O, one for each outermost cation. Polarisation is counted from the cubic fluorite's, with every O kept between its two planes of cations.", "method": "Plane-wave PAW DFT in VASP 6.6.1 at 520 eV, with 2 irreducible k-points, Gaussian smearing of 0.15 eV and no spin. For each face the learned potential PET-MAD proposed structures, from a basin-hopping search of the registry and the outermost atoms' places, at one orientation of the electrode. Where it found several low ones, they were ranked by three DFT steps each, in a film of 6 cation planes whose middle was held as in the bulk. The whole stack's atoms and its third cell vector were then relaxed in r²SCAN+rVV10, with PET-MAD proposing the steps. Every other method is a single point on that structure. A barrier is the distance from the Fermi level to the film's band edge, extrapolated to its outermost cations along the straight line of the electrostatic potential at its middle's atoms, whose slope is the field. In a polar (001) fluorite that line is fitted with a tail from each face, which falls to 31% a plane, so its field is the one that the middle would have without the faces' distortions. r²SCAN+rVV10's edges are those of a crystal that repeats the film's middle, on a Γ-centred mesh and without spin–orbit coupling. Each other method's edges are those, moved by its difference from r²SCAN+rVV10 in the bulk. r²SCAN+rVV10, PBEsol, LDA and RPBE, whose gaps are too small, are each self-consistent in the whole stack, as is TASK, whose gap is wider. The values with HSE06's edges keep r²SCAN+rVV10's potential and Fermi level in the stack. The polarisation is the Berry phase of the crystal that repeats the middle, and the displacement field adds the electrons' response to the film's field, by PBEsol's optical permittivity. A layer's offset is null where it lacks a fifth or more of the bulk's anions. A contact is a pair within 1.2 times the sum of its covalent radii, and isn't a bond where anions lie between two metals.", "known_errors": "These ideal interfaces miss our marks against measured ones, which are rough, oxidised and full of defects. Our 52 barriers with HSE06's edges are a mean of 0.6 eV (28%) off, counting three that we couldn't calculate as wholly wrong, and their changes between electrodes 0.47 eV (94%), with 71% of signs right. In GaN the Fermi level always came out too near the valence band, by up to 1.2 eV. In our own tests, HSE06 in the whole stack differed from its edges alone by a mean of 0.15 eV, and by up to 0.7 (25%). An electrode twice as thick moved two stacks' barriers by up to 0.07 eV (3%), and Quantum ESPRESSO matched VASP's PBEsol barriers to a mean of 0.01 eV (under 1%). The barriers' changes on switching also miss our mark. Eight are a mean of 0.7 eV (130%) from measured ones, which is worse than guessing no change. SrRuO₃'s screening length on BaTiO₃ is 2.1 and 3.4 times two measured ones. An electrode twice as thick moved two stacks' changes by 0.05 eV (14 and 10%). Faces of nearly the same energy can have very different barriers, and the search can miss a lower one. Between HfO₂, Hf₀.₅Zr₀.₅O₂ and ZrO₂ on one electrode, beyond the usual shift between those films, 30% of the barriers differed by over 0.25 eV (14% of their mean), and the worst by 2.5 eV, which can reverse the change on switching. So such a difference may come from the face that was found, and not from the film or electrode.", "numerical_checks": "The relaxation took 5 DFT points, and left a largest force of 0.023 eV/Å. With the faces' tails fitted, r²SCAN+rVV10's voltage across the film, as the top's barrier less the bottom's, is 0.02 V, where a plain line gives -0.08. A single point with spin ended with no moment over 0.05 µB. A finer k-mesh moves PBEsol's barriers by up to 0.023 eV (0.6% of its gap), and the voltage across the film from -0.053 to -0.059 V (by 10%).", "doubts": ["The electrode is strained by up to 5.3%."], "the_film's_bulk": {"lattice": "stress-free", "atoms_in_its_cell": 12, "that_cell's_r²SCAN+rVV10_edges_A": [5.269, 5.059, 5.081], "angles_deg": [90.0, 90.0, 90.0], "gaps_eV": {"r²SCAN+rVV10": 4.39, "PBEsol": 3.83, "LDA": 3.79, "RPBE": 3.93, "TASK": 5.1, "HSE06": 5.53}, "the_polar_phase's_r²SCAN+rVV10_polarisation_across_the_film_uC_per_cm2": 54.3, "its_PBEsol_optical_permittivity": 5.43}, "the_electrodes": {"crystal": "fcc Ag", "face": "Ag(111)", "r²SCAN+rVV10_bulk_a_b_c_A": [4.084, 4.084, 4.084], "principal_strains_to_fit_the_film_percent": [5.3, 5.1], "atomic_planes": 5, "atoms_in_its_first_plane": {"Ag": 10}}, "on_switching": {"about": "The downward state is the upward one inverted. Each polarity has its own lowest interfaces, so these include any change in their bonding or registry, which a real electrode may not follow. The effective screening length is ε₀ times the barrier's change over the displacement field's, and is negative where that bonding outweighs the imperfect screening.", "either_electrode": {"electron_barrier_with_the_polarisation_pointing_away_less_towards_it_eV": {"r²SCAN+rVV10": -0.02, "PBEsol": 0.05, "LDA": 0.07, "RPBE": 0.04, "TASK": -0.04, "the_methods_agree_in_sign": "too close to tell", "PBEsol_on_a_finer_k-mesh": 0.06}, "r²SCAN+rVV10_effective_screening_length_A": -0.002}}, "polarised_upwards": {"outcome": "It stays polar, with 100% of the bulk's polarisation across its middle.", "between_the_outermost_cation_planes_A": 17.78, "barriers_at_the_bottom_and_top_eV": {"HSE06's edges on r²SCAN+rVV10's line-up": {"for_electrons": [2.43, 2.45], "for_holes": [3.18, 3.16]}, "r²SCAN+rVV10": {"for_electrons": [2.02, 2.04], "for_holes": [2.45, 2.43]}, "PBEsol": {"for_electrons": [1.85, 1.8], "for_holes": [2.06, 2.11]}, "LDA": {"for_electrons": [1.82, 1.75], "for_holes": [2.04, 2.12]}, "RPBE": {"for_electrons": [1.86, 1.82], "for_holes": [2.15, 2.19]}, "TASK": {"for_electrons": [2.26, 2.3], "for_holes": [2.92, 2.88]}, "PBEsol_on_a_finer_k-mesh": {"for_electrons": [1.88, 1.82], "for_holes": [2.03, 2.09]}}, "upward_field_in_the_film_MV_per_cm": {"r²SCAN+rVV10": 0.1, "PBEsol": -0.3, "LDA": -0.4, "RPBE": -0.2, "TASK": 0.2}, "r²SCAN+rVV10_in_the_middle": {"upward_polarisation_of_its_structure_at_no_field_uC_per_cm2": 54.1, "upward_displacement_field_uC_per_cm2": 54.2, "strain_across_the_film_percent": -0.2}, "r²SCAN+rVV10_cation_planes_from_the_bottom": {"height_A": [0.0, 2.72, 5.27, 7.81, 10.35, 12.88, 15.4, 17.78], "cations'_offset_above_their_layer's_anions_A": [null, 0.37, 0.28, 0.29, 0.3, 0.31, 0.34, null], "that_offset_in_the_bulk_A": [0.29, 0.29, 0.29, 0.29, 0.29, 0.29, 0.29, 0.29], "states_at_the_Fermi_level_per_eV_and_cation": [0.0086, 0.00057, 3.7e-05, 5.8e-06, 4.4e-05, 0.00058, 0.0057, 0.09], "nearest_phase_of_each_pair_of_neighbouring_layers": ["polar upwards, but distorted", "polar upwards", "polar upwards", "polar upwards", "polar upwards", "polar upwards", "polar upwards"], "cations'_mean_Bader_charge_e": [2.6, 2.67, 2.68, 2.68, 2.68, 2.69, 2.68, 2.51]}, "r²SCAN+rVV10_interfaces": {"bottom": {"outermost_cations_to_the_electrode's_first_plane_A": 3.2, "that_plane's_buckling_A": 0.33, "outermost_non-metals'_heights_beyond_those_cations_A": {"O": [1.0, 1.0, 1.18, 1.18, 1.35, 1.35]}, "contacts_from_the_film_to_the_electrode": [{"pair": "O–Ag", "per_nm2": 8.8, "shortest_and_mean_A": [2.21, 2.33]}, {"pair": "Zr–Ag", "per_nm2": 15.0, "shortest_and_mean_A": [3.24, 3.59]}], "the_film_is_reconstructed_here": "Its atoms under the outermost cations lie up to 1.5 Å from the bulk's sites.", "Bader_charge_of_the_electrode's_nearer_half_e_per_nm2": 2.19, "outermost_non-metals'_mean_Bader_charges_e": {"O": -1.26}, "search": "PET-MAD relaxed 192 structures, and DFT tried 4. In J/m² over the chosen one they had 0.00, 0.08, 0.12, 0.10 in r²SCAN+rVV10, roughly, and 0.00, 0.11, 0.13, 0.14 on PET-MAD."}, "top": {"outermost_cations_to_the_electrode's_first_plane_A": 2.71, "that_plane's_buckling_A": 0.27, "outermost_non-metals'_heights_beyond_those_cations_A": {"O": [0.22, 0.22, 0.23, 0.31, 0.35, 0.39]}, "contacts_from_the_film_to_the_electrode": [{"pair": "O–Ag", "per_nm2": 3.8, "shortest_and_mean_A": [2.47, 2.49]}, {"pair": "Zr–Ag", "per_nm2": 22.5, "shortest_and_mean_A": [2.96, 3.28]}], "Bader_charge_of_the_electrode's_nearer_half_e_per_nm2": -1.67, "outermost_non-metals'_mean_Bader_charges_e": {"O": -1.28}, "search": "PET-MAD relaxed 192 structures, and DFT tried 4. In J/m² over the chosen one they had 0.00, 0.19, 0.30, 0.25 in r²SCAN+rVV10, roughly, and 0.00, 0.11, 0.15, 0.16 on PET-MAD."}}, "r²SCAN+rVV10_structure": {"formula": "O96Zr48Ag50", "cell_A": [[5.269, 0.0, 0.0], [0.0, 15.177, 0.0], [-0.084, -5.697, 32.671]], "only_these_atoms_are_printed": "those from 0.7 Å inside the outermost cations' planes to 3.7 Å outside", "atoms_x_y_z_A": "Ag 3.57 5.62 -3.39; Ag 0.94 7.07 -3.37; Ag 3.76 2.60 -3.22; Ag 1.14 10.08 -3.20; Ag 1.04 4.12 -3.19; Ag 1.08 13.06 -3.19; Ag 3.68 8.56 -3.19; Ag 3.70 14.75 -3.18; Ag 1.11 1.14 -3.06; Ag 3.77 11.49 -3.06; O 3.43 6.82 -1.35; O 0.79 5.77 -1.35; O 3.49 3.66 -1.18; O 0.85 8.92 -1.18; O 1.09 13.40 -1.00; O 3.73 14.35 -1.00; O 1.24 1.29 -0.51; O 3.88 11.29 -0.50; Zr 4.39 5.34 -0.24; Zr 1.76 7.24 -0.24; Zr 0.11 14.86 0.02; Zr 2.74 12.90 0.02; Zr 2.74 2.47 0.22; Zr 0.11 10.11 0.22; Zr 2.78 5.06 17.77; Zr 0.14 2.48 17.78; Zr 2.77 0.05 17.78; Zr 0.15 7.49 17.78; Zr 2.78 10.12 17.78; Zr 0.14 12.58 17.79; O 2.05 11.95 18.00; O 4.68 10.75 18.00; O 4.69 5.67 18.01; O 2.03 1.86 18.10; O 2.03 6.85 18.13; O 4.65 0.71 18.17; Ag 1.93 3.13 20.35; Ag 4.57 4.35 20.37; Ag 4.44 13.51 20.49; Ag 4.50 10.45 20.49; Ag 1.88 8.99 20.49; Ag 1.86 11.97 20.50; Ag 1.76 14.84 20.53; Ag 4.36 1.36 20.54; Ag 1.87 6.02 20.57; Ag 4.52 7.61 20.62"}}, "run_times": ["r²SCAN+rVV10 relaxation of the film's bulk crystal in VASP (12 atoms): 608 s on 32 vCPUs (AMD EPYC).", "r²SCAN+rVV10, PBEsol, LDA, RPBE, TASK band edges of the film's bulk crystal in VASP (12 atoms): 92 s on 32 vCPUs (AMD EPYC).", "HSE06 band edges of the film's bulk crystal in VASP (12 atoms): 2,387 s on 32 vCPUs (AMD EPYC).", "r²SCAN+rVV10 Berry phases and PBEsol optical permittivity of the film's bulk crystal in VASP (12 atoms): 736 s on 32 vCPUs (AMD EPYC).", "r²SCAN+rVV10 relaxation of an electrode's bulk crystal in VASP (4 atoms): 285 s on 16 vCPUs (AMD EPYC).", "search for an interface's structure with the learned potential PET-MAD, 2 runs (122 atoms): 829 to 895 s each on 32 vCPUs (AMD EPYC).", "first relaxation of a capacitor with the learned potential PET-MAD, 8 runs (158 to 194 atoms): 16 to 56 s each on 8 vCPUs (AMD EPYC, Intel Xeon).", "r²SCAN+rVV10 relaxation of a capacitor in VASP, with steps from PET-MAD, 8 runs (158 to 194 atoms): 2,388 to 5,284 s each on 32 vCPUs (AMD EPYC).", "r²SCAN+rVV10 single point of a capacitor in VASP, with Bader charges by critic2 (194 atoms): 1,240 s on 32 vCPUs (AMD EPYC).", "PBEsol, LDA, RPBE single points of a capacitor in VASP (194 atoms): 2,134 s on 32 vCPUs (AMD EPYC).", "PBEsol single point of a capacitor in VASP (194 atoms): 1,472 s on 32 vCPUs (AMD EPYC).", "r²SCAN+rVV10 single point of a capacitor with spin in VASP (194 atoms): 3,955 s on 32 vCPUs (AMD EPYC).", "TASK single point of a capacitor in VASP (194 atoms): 2,500 s on 32 vCPUs (Intel Xeon).", "r²SCAN+rVV10 band edges and Berry phase of a crystal that repeats the film's middle in VASP (12 atoms): 502 s on 32 vCPUs (AMD EPYC)."]}